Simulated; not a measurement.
{"formula": "ScTiCoRh", "space_group": "P4mm", "property": "plasma frequency and Fermi velocity", "method": {"name": "r²SCAN", "program": "The DFT code and BoltzTraP2 26.3.1", "known_error": "In our tests on 28 metals, its plasma frequencies missed the measured ones by 13% in the median and were mostly too high, most of all in the magnets Fe and FeSn, at 1.7 and 2.6 times the measured."}, "notes": ["BoltzTraP2 interpolated the bands from 288 irreducible k-points. The sums over the Fermi surface are at 300 K, without spin–orbit coupling. The plasma frequency is Drude's, unscreened. All electrons are taken to have one mean free path λ, which isn't calculated. Correlations that make electrons heavier are left out.", "These are the figures of the magnetic order that is given, and can change much with that order.", "The remaining notes are on the crystal's structure and ground state.", "r²SCAN puts the magnetic metals Cr, Fe and Co too low in energy beside many of their compounds, so one that has been made can seem unstable, most of all where that element is among its competing phases.", "r²SCAN can give a metal moments that are too large, or that the real one lacks, and can choose the wrong order."], "values": {"plasma_frequency_eV": 3.24, "rms_fermi_velocity_1e5_m_per_s": 3.72, "resistivity_times_mean_free_path_1e-16_ohm_m2": 18.5, "lowest_plasma_frequency_eV": 3.11, "highest_plasma_frequency_eV": 3.51, "resistivity_times_mean_free_path_along_best_axis_1e-16_ohm_m2": 17.4, "resistivity_times_mean_free_path_along_worst_axis_1e-16_ohm_m2": 19.1, "spin_polarisation_of_current_percent": 76}, "structure": {"cell": {"a": 3.085, "c": 6.343}, "sites": [["Sc", "1a", 0, 0, 0], ["Ti", "1a", 0, 0, 0.4825], ["Co", "1b", 0.5, 0.5, 0.2666], ["Rh", "1b", 0.5, 0.5, 0.7241]], "relaxed_in": "r²SCAN", "starting_structure": "a calculated one from the Alexandria database"}, "ground_state": {"method": "r²SCAN", "program": "dft", "energy_above_hull_meV_per_atom": 76, "magnetic_order": "ferromagnetic"}, "notes_on_the_results": {"notes": ["The plasma frequency is 3.11 eV in the ab plane and 3.51 along c, with a root mean square of 3.24.", "The resistivity times λ is 19.1 × 10⁻¹⁶ Ω m² in the ab plane and 17.4 along c, with a harmonic mean of 18.5.", "The mean plasma frequency is 3.04 eV for the majority spin and 1.13 eV for the minority spin, which add in squares. In these sums the two spins have 0.36 and 0.08 states per eV and atom, with root-mean-square velocities of 3.85 and 3.06 × 10⁵ m/s. With one relaxation time, the current's spin polarisation is 76%, in favour of the majority spin."]}, "run_times": {"this_property": ["r²SCAN single point with band energies, 3 runs (4 atoms, 3,600 k-points, spin-polarised): from 14 s (bands at 126 k-points) to 16 s (bands at 320 k-points) on 16 vCPUs (AMD EPYC), summing to 44 s.", "BoltzTraP2, band interpolation and Boltzmann transport, 2 runs (4 atoms, 8 bands): 11 s (288 irreducible k-points) and 17 s (126 irreducible k-points) on 4 vCPUs (AMD EPYC).", "Together these used 14 vCPU-minutes."]}}